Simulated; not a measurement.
{"formula": "SrCuAlSi2", "space_group": "I-4m2", "property": "optical response and colour of a metal", "method": {"name": "r²SCAN", "program": "dft", "known_error": "In our tests on 21 metals, its reflectance near 633 nm missed the measured one by 4 percentage points in the median, but by 19 to 28 in copper, TiN and AuAl₂, and in an earlier test by 38 in VN."}, "notes": ["The spectrum is that of independent particles, without local fields or spin–orbit coupling. The free electrons' damping isn't calculated, but taken as 0.1 eV. The transitions between bands are smeared by 0.1 eV, and their lifetimes, which would smooth peaks and dips, are left out.", "A reflectance is a flat surface's at normal incidence, and the colour is that of its mirror reflection in daylight. They and ε are means over polarisations. The film is free-standing and has that mean ε, and the sunlight is AM1.5G. The sphere is far smaller than the wavelength, and a value for a range is a mean over photon energy.", "r²SCAN puts the filled d bands of Cu too high, so any transitions from them begin too low, in a true metal by some tenths of an eV.", "The lowest plasmon is taken as the first energy at which ε₁ rises through zero with an ε₂ under 2, or under 5 if that zero is sharp. The strongest peak of energy loss can lie far higher. Over 8 eV ε₁ often grazes zero, so the plasmon can be many eV wide, and another zero could have counted. Its energy hasn't been tested against measurement."], "values": {"unscreened_plasma_energy_of_free_electrons_eV": 3.44, "least_unscreened_plasma_energy_over_polarisations_eV": 2.95, "polarisation_of_plasmon_and_onset": "across c", "lowest_plasmon_eV": 14.62, "interband_onset_eV": null, "reflectance_percent": {"450 nm": 54, "550 nm": 48, "633 nm": 44, "650 nm": 44}, "permittivity_at_633_nm": {"ε1": 13, "ε2": 17}, "interband_ε2": {"0.5 eV": 15, "0.75 eV": 12, "1 eV": 12, "1.25 eV": 12, "1.5 eV": 16, "2 eV": 18, "3 eV": 18, "5 eV": 8.5}, "colour_CIELAB": {"L*": 75, "a*": -2, "b*": -5, "C*": 5}, "sunlight_absorbed_by_an_opaque_piece_percent": 51, "daylight_through_a_10_nm_film_percent": 22, "width_of_hyperbolic_range_eV": 0.0, "absorption_of_a_small_sphere_in_water_um2_per_um3": {"400 to 700 nm": 9.9, "700 to 1350 nm": 5.7}, "mean_interband_ε2_from_800_to_2500_nm": 13}, "structure": {"cell": {"a": 4.242, "c": 10.252}, "sites": [["Sr", "2a", 0, 0, 0], ["Cu", "2c", 0, 0.5, 0.25], ["Al", "2d", 0, 0.5, 0.75], ["Si", "4e", 0, 0, 0.3816]], "relaxed_in": "r²SCAN", "starting_structure": "a calculated one from the Alexandria database"}, "ground_state": {"method": "r²SCAN", "program": "dft", "energy_above_hull_meV_per_atom": 34, "magnetic_order": "none"}, "notes_on_the_results": {"notes": ["The free electrons' plasma energy is 3.44 eV (3.7 across c and 3.0 along c). The plasmon is given for light polarised across c, where the crystal conducts best. That polarisation's ε₁ first rises through zero at 0.97 eV, but with an ε₂ of 15 that is too damped to count as a plasmon. The lowest zero that is sharp, or has little loss, is the plasmon at 14.62 eV.", "Up to 8 eV, the mean ε₂ of the transitions between bands has a local peak of 24 at 2.6 eV. For light polarised across c, the ε₂ of the transitions between bands is already over 1 at 0.3 eV, the lowest energy that is looked at, so no onset is given. A clear window, in which it stays under 1 just above the plasmon, is looked for only where the plasmon lies under 5 eV.", "At 633 nm, by axis, ε is 11 + 11i across c and 17 + 30i along c. Depending on the polarisation, it reflects 39% across c and 56% along c, a contrast of 17 points.", "Between 0.5 and 5 eV, a small sphere of it in water absorbs with its most prominent peak at 1.72 eV, where its cross-section for each volume is 7.5 μm² per μm³ and ε is 6.0 + 12i for the polarisation that absorbs most. By 5 eV that cross-section has risen further, to 62. The sphere's plasmon needs ε₁ near −3.5 and a small ε₂.", "From 0.63 eV to 0.96 eV, ε₁ is negative for one polarisation and positive for another, and that is the widest of several such stretches. But to count as hyperbolic it has to be larger in size than ε₂ in both, and no such range is 0.05 eV wide. Within that stretch it comes nearest at 0.72 eV, where ε is −13 + 19i across c and 6.6 + 9.0i along c."]}, "run_times": {"this_property": ["r²SCAN single point with independent-particle optics (5 atoms, 600 k-points, 55 bands, k·p interpolation between the k-points): 29 s on 4 vCPUs (AMD EPYC)."]}}